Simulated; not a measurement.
{"formula": "BSF", "space_group": "Amm2", "property": "band gap under pressure", "method": {"name": "r²SCAN+rVV10, from cells of slightly less and more volume with the shape and atoms relaxed, at 0 K", "program": "dft", "known_error": "In our tests of r²SCAN on nine mostly stiff crystals without moments, the gap's dE/d ln V was on average 1.0 eV from the measured one and its dE/dP 7 meV per GPa, though a soft crystal's error per GPa can be many times that."}, "notes": ["Its molecules, chains or layers are only weakly bound to one another, so the modulus, and any slope per GPa, is rough.", "The remaining notes are on the crystal's structure and ground state.", "The gap in r²SCAN+rVV10 is typically 20 to 30% too narrow, by our tests."], "structure": {"cell": {"a": 2.975, "b": 6.298, "c": 5.423}, "sites": [["B", "2a", 0, 0, 0], ["S", "2b", 0.5, 0, 0.1938], ["F", "2a", 0, 0, 0.7577]], "relaxed_in": "r²SCAN+rVV10", "starting_structure": "a calculated one from the Alexandria database"}, "values": {"gap_slope_with_pressure_meV_per_GPa": -196, "gap_slope_with_log_volume_eV": 2.42, "least_direct_gap_slope_with_log_volume_eV": 1.1, "hydrostatic_bulk_modulus_GPa": 12.3}, "ground_state": {"method": "r²SCAN+rVV10", "program": "dft", "energy_above_hull_meV_per_atom": 62, "band_gap_eV": 2.92, "magnetic_order": "none"}, "notes_on_the_results": {"notes": ["With 2% less and more volume (steps of 0.02 in ln V), and the shape and atoms relaxed, the pressure changes by +0.27 and −0.23 GPa, which is a bulk modulus of 12.3 GPa. Each 1% of volume changes a by 0.04%, b by 0.55% and c by 0.41%.", "The r²SCAN+rVV10 gap changes by −50 meV when squeezed and by +47 meV when stretched, so dE/d ln V is 2.42 eV and dE/dP is −196.5 meV per GPa.", "The least direct gap changes by −22 meV when squeezed and by +21 meV when stretched, so its dE/d ln V is 1.10 eV and its dE/dP is −89.1 meV per GPa.", "The remaining notes are on the crystal's structure and ground state.", "The crystal lies 62 meV per atom above another structure of this formula, one from our own calculations in space group P3m1, whose strongest bonds, judged by their lengths, form layers."]}, "run_times": {"this_property": ["r²SCAN+rVV10 relaxation in a fixed cell, 8 runs (3 atoms, 792 k-points): from 8 s (1 step) to 14 s (4 steps) on 4 vCPUs (AMD EPYC), summing to 86 s.", "r²SCAN+rVV10 single point with band energies, 3 runs (3 atoms): from 5 s (192 k-points, bands at 93 k-points) to 6 s (180 k-points, bands at 88 k-points) on 4 vCPUs (AMD EPYC), summing to 16 s.", "Together these used 6.8 vCPU-minutes."]}}